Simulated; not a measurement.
{"material": "MnPd₃ on GaN(10-10)", "family": "contacts to nitride semiconductors", "design": {"semiconductor": "GaN", "face": "(10-10)", "contact": "MnPd3"}, "method": "Our DFT code. The contact is strained by up to 7% to fit the semiconductor's face, in up to eight orientations. For each, the learned potential PET-MAD searches where the two crystals end and how their outer atoms lie. Cells are ranked by its interface energy plus its energy for straining 1 nm of the contact. The lowest four, of those within 0.4 J/m² of the lowest, are relaxed in r²SCAN with PAW at 480 eV. Each alternates semiconductor and contact, with no vacuum and two interfaces, which are searched separately. Unless the face is polar, its barrier is the mean of the two. The electrostatic potential in the semiconductor's middle places the bulk's HSE06 band edges against r²SCAN's Fermi level, and the result is the mean over the cells. A cell's k-mesh is shifted to leave out the zone's centre and its other high-symmetry points, so that r²SCAN's narrow gap holds the Fermi level back less. VASP supplied the edges' small steps from the k-mesh to the true extrema, and the valence edge's rise by spin–orbit coupling.", "check_against_measurements": {"summary": "This method failed its comparison with measurements on such contacts. Against published electron barriers of 13 contacts on GaN and AlN, it was 1.16 eV off (root mean square), though studies of n-type and p-type layers differ by more than that among themselves. Within one study, the difference between two contacts was 1.00 eV off, which is worse than the 0.42 eV of predicting none. AlGaN₂, BN, most compounds and interface energies are unchecked. That comparison came before the search was made to favour stoichiometric faces, and a rerun of most of its cases was still worse than predicting none. The calculated gaps of GaN and AlN are 3.15 and 5.61 eV, against a measured 3.43 (Liu et al., MRS Proceedings) and 6.02 (Physical Review B 82, 075208, 2010). So these values are this method's, and aren't known to be a real contact's.", "properties": {}}, "no_result": "1 of its 1 cells gave no result, as their electrons didn't reach self-consistency, their distances or energies were impossible, or their runs were lost.", "run_times": ["structure search with the learned potential PET-MAD (189 atoms): 864 s on 16 vCPUs (Intel Xeon)."]}